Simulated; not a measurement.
{"formula": "C8H13NO7", "space_group": "P-1", "property": "refractive index and optical absorption", "method": {"name": "r²SCAN+rVV10 by independent particles, moved to HSE06's gap, without excitons, local fields, phonons or spin–orbit coupling", "program": "dft", "known_error": "In our tests on three crystals of molecules or rare-gas atoms the refractive index was 6 to 9% too high, partly because their relaxed cells are denser than the measured ones."}, "notes": ["Local fields, which are strong in a molecule or a molecular ion, would lower the index most along its bonds, and can halve the birefringence, though they hardly changed a carbonate's.", "The onsets rest on HSE06's gap, which is too narrow in such crystals, and leave out excitons, which lower a real edge and so take back much of that error, or reverse it. In our two tests, that gap lay 0.3 and 0.4 eV above the measured edge of absorption.", "Coordinates of k are in the reciprocal axes of the conventional cell.", "The remaining notes are on the crystal's structure and ground state.", "In a crystal of molecules, the gap in r²SCAN+rVV10 was typically 35 to 45% narrower than by G₀W₀ in our tests."], "values": {"refractive_index_at_long_wavelengths": 1.63, "electronic_permittivity": 2.65, "refractive_index_at_589_nm": 1.65, "refractive_index_at_589_nm_by_polarisation": {"at 42° from c": 1.49, "at 8° from a": 1.64, "at 46° from b": 1.8}, "birefringence_at_long_wavelengths": 0.277, "birefringence_at_589_nm": 0.304, "abbe_number": 40, "onset_of_direct_absorption_at_1_per_μm_eV": 4.85, "onset_above_band_gap_eV": 0.52, "onset_of_direct_absorption_at_10_per_μm_eV": 5.38, "direct_absorption_at_589_nm_per_μm": 0, "efficiency_of_an_ideal_solar_cell_0.5_μm_thick_by_direct_absorption_percent": 0.0}, "structure": {"cell": {"a": 5.772, "b": 8.188, "c": 10.567, "alpha": 97.11, "beta": 105.73, "gamma": 90.84}, "sites": [["C", "2i", 0.0087, 0.2245, 0.0651], ["C", "2i", 0.1014, 0.8115, 0.5519], ["C", "2i", 0.2506, 0.3186, 0.1029], ["C", "2i", 0.2966, 0.4308, 0.2346], ["C", "2i", 0.3608, 0.1172, 0.7739], ["C", "2i", 0.3564, 0.877, 0.5929], ["C", "2i", 0.4367, 0.5179, 0.7049], ["C", "2i", 0.4623, 0.0034, 0.6847], ["H", "2i", 0.0011, 0.8529, 0.8594], ["H", "2i", 0.0144, 0.854, 0.0289], ["H", "2i", -0.0056, 0.5607, 0.1447], ["H", "2i", 0.0455, -0.0028, 0.6955], ["H", "2i", 0.1396, 0.6931, 0.9448], ["H", "2i", 0.1248, 0.6315, 0.3055], ["H", "2i", 0.2351, 0.3671, 0.3057], ["H", "2i", 0.2556, 0.6693, 0.1864], ["H", "2i", 0.2191, 0.3644, 0.5736], ["H", "2i", 0.3696, 0.3645, 0.953], ["H", "2i", 0.3472, 0.9699, 0.3016], ["H", "2i", 0.3966, 0.2331, 0.1148], ["H", "2i", 0.4685, 0.8108, 0.5384], ["O", "2i", 0.0473, 0.6926, 0.4602], ["O", "2i", 0.0525, 0.1257, 0.3927], ["O", "2i", 0.1355, 0.1027, 0.77], ["O", "2i", 0.2679, 0.4198, 0.0043], ["O", "2i", 0.2776, 0.5842, 0.7441], ["O", "2i", 0.4006, 0.3974, 0.6057], ["O", "2i", 0.4979, 0.2262, 0.8516], ["N", "2i", 0.1573, 0.5829, 0.2172]], "relaxed_in": "r²SCAN+rVV10", "starting_structure": "a measured one from the Crystallography Open Database"}, "ground_state": {"method": "r²SCAN+rVV10", "program": "dft", "energy_above_hull_meV_per_atom": 161, "magnetic_order": "none"}, "notes_on_the_results": {"notes": ["Every transition is moved up by 1.30 eV, which makes the least direct gap 4.45 eV, as in HSE06. The band gap in HSE06 is 4.34 eV, and without phonons nothing is absorbed between the two.", "The transition across r²SCAN+rVV10's least direct gap, at a point near k = (0.36, 0.41, −0.08), is weak: its Kane energy 2|p|²/m is 0.02 eV, as a mean over polarisations. The first transition at that point whose mean Kane energy is 1 eV or more lies 1.39 eV higher.", "Direct absorption that is under 1 per μm, but can still matter in a thick piece, begins at the least direct gap of 4.45 eV.", "Some polarisation reaches 1 per μm at 4.46 eV, and each has done so by 5.17 eV. But they don't all reach it at once until 5.40 eV.", "Up to 11 eV, the mean ε₂, smoothed by 0.1 eV, has peaks of 2.8 at 5.8 eV, 2.0 at 8.5 eV, 1.5 at 9.2 eV and 1.5 at 10.5 eV."]}, "run_times": {"this_property": ["HSE06 single point with band energies (58 atoms, 16 k-points, bands at 6 k-points): 24 s on 16 vCPUs (AMD EPYC).", "r²SCAN+rVV10 single point with independent-particle optics (58 atoms, 40 k-points, 218 bands, k·p interpolation between the k-points): 29 s on 16 vCPUs (AMD EPYC).", "r²SCAN+rVV10 single point with independent-particle optics (58 atoms, 40 k-points, 1 k-point for the optics, 78 empty bands): 30 s on 16 vCPUs (Intel Xeon).", "Together these used 22 vCPU-minutes."]}}